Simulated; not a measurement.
{"formula": "LuCoI", "space_group": "P-3m1", "property": "magnetic ground state among collinear orders", "method": {"name": "r²SCAN+rVV10", "program": "dft", "known_error": "On oxides and halides that come out as metals without a U in our tests, it told rightly whether a magnet has a net moment or is an antiferromagnet in 25 of 44, and gave moments to 32 of 38 that have no magnetic order. Its competing phases and elements may have used any of our builds. Put on one zero, their energies agreed within 0.13 meV per atom in nine of ten, but about one magnetic run in fifty ended in another state."}, "notes": ["The moments are spins alone, and a site's is that within a sphere whose radius is about 0.4 of its atom's shortest bond.", "The values with spin–orbit coupling rest on a further run, with no atom moved and the spins started along c. All the others leave it out.", "Moments that are too large can reverse the polarisation's sign, as they do in iron.", "In our tests, without rVV10, r²SCAN made most magnetic metals' net moments too large, a few by over half. A weak moment can be several times too large, and even a large one may not be real.", "Without a U, r²SCAN+rVV10 can turn an insulating oxide or halide with moments into a metal."], "caution": "Some of these results are doubtful; see the notes after them.", "structure": {"cell": {"a": 3.922, "c": 11.356}, "sites": [["Lu", "2c", 0, 0, 0.1595], ["Co", "2d", "1/3", "2/3", 0.007], ["I", "2d", "1/3", "2/3", 0.6558]], "relaxed_in": "r²SCAN+rVV10", "starting_structure": "a calculated one from the Open Quantum Materials Database"}, "values": {"magnetic_order": "ferromagnetic", "kind_of_order_is_decided_in_this_method": false, "net_moment_μB_per_formula_unit": 1.11, "magnetisation_T": 0.17, "site_moments_μB": {"Lu": -0.12, "Co": 1.57}, "spin_polarisation_at_fermi_level_percent": -18, "with_spin_orbit": {"sizes_of_spin_moments_μB": {"Co": 1.58}, "net_spin_moment_μB_per_formula_unit": 1.12}, "without_it_on_the_same_k_points": {"sizes_of_spin_moments_μB": {"Co": 1.58}, "net_spin_moment_μB_per_formula_unit": 1.12}, "list_of_orders": [{"order": "parallel spins", "energy_meV_per_magnetic_atom": 0}, {"order": "spins opposed in none of the Co–Co pairs at 2.27 Å, none at 4.53 Å and all at 11.35 Å", "energy_meV_per_magnetic_atom": 0.3}, {"order": "spins opposed in 1/3 of the Co–Co pairs at 2.27 Å, all at 4.53 Å and none at 11.35 Å", "energy_meV_per_magnetic_atom": 91}, {"order": "spins opposed in 1/3 of the Co–Co pairs at 2.27 Å, all at 4.53 Å and all at 11.35 Å", "energy_meV_per_magnetic_atom": 95}]}, "ground_state": {"method": "r²SCAN+rVV10", "program": "dft", "energy_above_hull_meV_per_atom": 0}, "notes_on_the_results": {"notes": ["By their coarse meshes of k-points, the list's energies can be several meV off.", "The polarisation is averaged over about 0.1 eV, and is negative since it favours the minority spin.", "The magnetic order is undecided, since the lowest states are too close to rank with confidence. One of them has opposed spins and no net moment, and the values are for another.", "No state is clearly lower than this one, of those found from 20 collinear starts. The list's distances and energies, per Co, are from rougher runs with fewer k-points, on the structure relaxed from parallel spins. With the two compared states relaxed and with the full k-points, the best other state lies 0.1 meV per Co lower. That is so slight that parallel spins are shown by convention. The list leaves out further states, from +106 up."]}}